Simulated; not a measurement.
{"formula": "Sr2AgPtO6", "space_group": "P2_1/c", "property": "plasma frequency and Fermi velocity", "method": {"name": "r²SCAN", "program": "The DFT code and BoltzTraP2 26.3.1", "known_error": "In our tests on 28 metals, its plasma frequencies missed the measured ones by 13% in the median and were mostly too high, most of all in the magnets Fe and FeSn, at 1.7 and 2.6 times the measured."}, "notes": ["BoltzTraP2 interpolated the bands from 1548 irreducible k-points. The sums over the Fermi surface are at 300 K, without spin–orbit coupling. The plasma frequency is Drude's, unscreened. All electrons are taken to have one mean free path λ, which isn't calculated. Correlations that make electrons heavier are left out.", "These are the figures of the magnetic order that is given, and can change much with that order.", "The remaining notes are on the crystal's structure and ground state.", "Without a U, r²SCAN can turn an insulating oxide or halide with moments into a metal.", "The magnetic orders were compared without spin–orbit coupling, which is strong on Pt, and can change which is lowest.", "r²SCAN can give a metal moments that are too large, or that the real one lacks, and can choose the wrong order."], "values": {"plasma_frequency_eV": 1.03, "rms_fermi_velocity_1e5_m_per_s": 1.09, "resistivity_times_mean_free_path_1e-16_ohm_m2": 58.8, "lowest_plasma_frequency_eV": 0.9, "highest_plasma_frequency_eV": 1.15, "resistivity_times_mean_free_path_along_best_axis_1e-16_ohm_m2": 50.9, "resistivity_times_mean_free_path_along_worst_axis_1e-16_ohm_m2": 70.0, "spin_polarisation_of_current_percent": -100}, "structure": {"cell": {"a": 5.681, "b": 5.89, "c": 9.822, "beta": 125.38}, "sites": [["Ag", "2a", 0, 0, 0], ["Sr", "4e", 0.2376, 0.0562, 0.7508], ["Pt", "2d", 0.5, 0, 0.5], ["O", "4e", 0.1758, 0.1866, 0.4562], ["O", "4e", 0.2689, 0.7206, 0.4512], ["O", "4e", 0.3544, 0.0289, 0.2644]], "relaxed_in": "r²SCAN", "starting_structure": "a calculated one from the Alexandria database"}, "ground_state": {"method": "r²SCAN", "program": "dft", "energy_above_hull_meV_per_atom": 80, "magnetic_order": "ferromagnetic"}, "notes_on_the_results": {"notes": ["The plasma frequency is 1.15 eV along b, 1.02 at 10° from the normal to the bc plane and 0.90 at 10° from c, with a root mean square of 1.03.", "The resistivity times λ is 50.9 × 10⁻¹⁶ Ω m² along b, 58.6 at 8° from the normal to the bc plane and 70.0 at 8° from c, with a harmonic mean of 58.8.", "The mean plasma frequency is 0.00 eV for the majority spin and 1.03 eV for the minority spin, which add in squares. In these sums the two spins have 0.00 and 0.46 states per eV and atom. With one relaxation time, the current's spin polarisation is 100%, in favour of the minority spin."]}, "run_times": {"this_property": ["r²SCAN single point with band energies, 11 runs (20 atoms, 350 k-points, spin-polarised): from 43 s (bands at 84 k-points) to 88 s (bands at 320 k-points) on 16 vCPUs (AMD EPYC), summing to 11 min.", "BoltzTraP2, band interpolation and Boltzmann transport, 4 runs (20 atoms, 13 bands): from 4 s (84 irreducible k-points) to 13 s (1,548 irreducible k-points) on 4 vCPUs (AMD EPYC), summing to 25 s.", "Together these used 3.0 vCPU-hours."]}}